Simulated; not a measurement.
{"material": "amorphous SiO₂/largely crystalline HfO₂ with an oxide layer of 50% B and 50% La", "family": "dipole layers between amorphous silica and largely crystalline hafnia", "design": {"dopant": "B", "codopant": "La", "share": 50}, "added_cations_1e14_per_cm2": {"B": 3.63, "La": 3.63}, "method": "Learned potentials made this structure. NEP89 quenched the two films, and PET-MAD relaxed them, and then, with every mass set to 25 u, melted the middle of the stack at 5000 K, held it at 3200 K for 4.5 ps, cooled it to 1400 K in 9 ps and then to 100 K, and relaxed it. r²SCAN at 500 eV (PAW, Γ point, dipole correction) then relaxed it for up to 12 steps, towards 0.12 eV/Å. Atoms tagged 0 stayed where the potentials put them, and those tagged 2 moved as one body. The undoped stacks' and crystalline oxides' values were calculated beforehand in the DFT code, with the same PAW files. A threshold shift is the vacuum step of a blank, which is the same stack with a layer of HfO₂, less this stack's.", "check_against_measurements": "This method missed its check: for six elements, differences between mean shifts were 0.32 V off, where 0.25 was allowed and predicting no change gives 0.44. That supports a large change's direction, and not its size. The other quantities are unchecked.", "limits": "There is no silicon channel, gate metal or fixed charge, and the layer was put at the interface by hand. The potentials have no explicit long-range electrostatics. PET-MAD's energies favour large dipoles more than r²SCAN's do, so it probably exaggerates differences between layers. The slab's free faces can set its gap. The melt's height is fixed by an assumed volume for each oxide, which the added thickness mostly repeats.", "note": "This is one small glass. Its step scatters from glass to glass by 0.6 to 1.2 V, depending on the layer, so only the mean of many is a prediction. A state's shares are as the DFT code divides it among the atoms, and another division would give other shares.", "zero_of_the_shifts": "The blank only adds HfO₂ to HfO₂, which should shift nothing, yet its vacuum step lies 0.26 ± 0.05 V from that of the stack with no layer, for an unknown cause. So the zero of these shifts is unsure by about that much, and those from the blank were mostly more negative than the measured ones.", "threshold_shift_of_all_cells_V": {"mean": -0.439, "standard_error": 0.071, "cells": 127, "mean_from_the_stack_with_no_layer": -0.179}, "r2SCAN": {"vacuum_step_hafnia_less_silica_eV": -0.519, "slab_gap_eV": 4.316, "highest_filled_state_shares": {"O": 0.95, "Si": 0.0, "Hf": 0.03, "B": 0.01, "La": 0.01}, "lowest_empty_state_shares": {"O": 0.5, "Si": 0.08, "Hf": 0.17, "B": 0.0, "La": 0.24}, "threshold_shift_V": -1.183, "largest_force_left_eV_per_angstrom": 1.108, "dopants": {"B": {"effective_coordination_number": 2.98, "oxygen_bond_angstrom": 1.381, "share_of_its_oxygens_on_Si": 0.08, "share_of_its_oxygens_on_Hf": 0.83}, "La": {"effective_coordination_number": 4.67, "oxygen_bond_angstrom": 2.397, "share_of_its_oxygens_on_Si": 0.5, "share_of_its_oxygens_on_Hf": 0.69}}, "Si_O_Si_bridges": 42, "oxygens_on_one_Si": 12, "O_O_bonds": 0}, "structure_from_the_learned_potentials": {"cell_angstrom": [10.5, 10.5, 29.0], "elements": "O O O O O Si Si Si Si O Si Si O O O O O O O O Si Si O O Si Si O O O O Si O O Si Si O O Si O O Si Si Si Si O Si O O O O O O Si Si O O O Si O O O O O Si O O O O O Si O O Hf O Hf Hf Hf Hf O O O O O O O O O O O Hf O O O O O O O O O O O O O O Hf Hf Hf O O O O O Hf Hf Hf O O O O O Hf Hf Hf Hf Hf Hf O Hf O Hf Hf O O O O O Hf Hf O O Hf O O O O B O O O B O O La B La O O La O B O O O La", "tags": "01101001111001001110010101100011110000111111101110000111000000000011100122111121112121122122212112121221121221212121121212212222112211112122211211111111111111111111", "positions_angstrom": [[1.5, 6.109, 8.604], [8.054, 1.597, 12.04], [1.538, 10.284, 11.612], [9.453, 1.032, 5.277], [10.328, 8.676, 14.479], [4.208, 8.184, 6.282], [9.647, 2.476, 6.072], [9.008, 9.489, 15.064], [2.208, 9.013, 10.865], [3.75, 9.525, 10.532], [7.384, 4.134, 9.561], [3.072, 6.487, 8.471], [7.533, 4.379, 7.973], [7.817, 6.582, 11.696], [8.498, 3.562, 5.659], [2.8, 2.696, 7.596], [2.244, 1.588, 9.888], [1.242, 2.378, 12.249], [5.098, 6.775, 12.038], [9.347, 2.106, 7.635], [7.524, 4.675, 6.387], [9.17, 5.886, 11.115], [7.769, 8.031, 7.716], [2.894, 5.226, 12.179], [6.704, 9.218, 7.746], [0.407, 7.266, 8.919], [7.037, 8.195, 17.85], [3.265, 4.152, 5.512], [8.193, 6.123, 6.002], [9.105, 8.671, 5.476], [2.232, 1.294, 11.51], [6.496, 4.803, 13.077], [8.834, 0.591, 9.808], [7.536, 1.256, 10.589], [9.963, 10.041, 5.788], [0.976, 9.902, 5.269], [5.645, 8.907, 6.561], [2.952, 1.328, 8.461], [6.152, 0.356, 10.805], [9.591, 10.5, 16.182], [6.642, 8.044, 16.24], [3.547, 6.561, 11.56], [7.96, 1.452, 13.656], [6.387, 5.768, 11.816], [9.876, 6.921, 10.102], [2.338, 2.895, 6.04], [8.162, 10.318, 13.938], [3.654, 6.577, 9.955], [6.242, 4.993, 10.358], [3.351, 7.867, 7.635], [0.69, 3.065, 5.907], [9.98, 10.101, 7.411], [4.397, 5.188, 6.15], [5.019, 10.204, 9.802], [5.852, 9.03, 9.099], [3.596, 4.938, 15.369], [5.934, 4.643, 5.947], [2.359, 10.478, 5.884], [3.961, 5.355, 7.718], [3.424, 9.337, 5.462], [2.252, 0.192, 7.516], [2.692, 1.472, 5.29], [4.458, 0.77, 8.724], [8.807, 7.499, 6.609], [10.143, 7.243, 7.472], [4.354, 6.725, 5.535], [1.301, 8.51, 9.586], [8.788, 4.544, 10.276], [7.086, 2.561, 9.761], [9.003, 0.622, 8.192], [7.481, 0.161, 7.762], [2.538, 7.809, 11.923], [4.053, 4.968, 23.302], [5.203, 3.217, 23.727], [8.138, 8.434, 19.555], [0.376, 3.017, 18.483], [1.24, 4.302, 12.749], [0.293, 6.886, 18.45], [10.453, 3.226, 23.731], [9.806, 8.808, 18.523], [6.845, 6.782, 19.999], [0.853, 4.079, 14.602], [2.761, 3.224, 23.678], [1.306, 1.679, 17.314], [5.524, 4.968, 21.913], [9.255, 3.444, 19.656], [9.399, 6.748, 19.996], [5.522, 8.47, 21.91], [10.45, 10.226, 23.726], [3.515, 9.183, 16.419], [8.008, 10.224, 23.676], [8.05, 8.474, 21.719], [5.524, 1.471, 21.908], [1.396, 9.392, 16.076], [2.758, 10.221, 23.673], [7.354, 10.255, 19.963], [1.686, 10.331, 20.033], [2.802, 1.476, 21.718], [4.386, 3.21, 19.294], [2.8, 8.475, 21.714], [4.379, 10.276, 20.214], [5.2, 10.22, 23.723], [5.198, 6.718, 23.726], [3.244, 7.262, 15.865], [5.468, 6.665, 18.36], [1.388, 10.226, 22.2], [3.292, 1.231, 19.647], [8.051, 4.972, 21.721], [10.449, 6.723, 23.727], [1.161, 4.924, 18.189], [8.006, 6.727, 23.676], [1.802, 8.333, 18.288], [6.642, 3.22, 22.201], [8.168, 1.551, 19.527], [1.392, 3.227, 22.202], [4.13, 6.657, 19.919], [7.569, 3.874, 16.04], [8.053, 1.476, 21.72], [3.053, 0.048, 17.974], [8.01, 3.224, 23.678], [2.808, 5.067, 19.48], [4.051, 8.469, 23.299], [9.301, 8.473, 23.304], [8.226, 5.166, 19.529], [6.638, 6.72, 22.202], [9.304, 4.973, 23.305], [2.757, 6.725, 23.669], [4.056, 1.47, 23.302], [1.578, 6.59, 20.084], [0.798, 10.211, 18.043], [6.639, 10.222, 22.201], [0.272, 8.475, 21.914], [1.83, 3.124, 19.97], [6.664, 3.02, 20.085], [6.105, 6.506, 16.292], [6.223, 4.684, 18.597], [9.305, 1.475, 23.305], [3.267, 8.626, 19.658], [0.274, 1.479, 21.915], [2.802, 4.97, 21.716], [1.387, 6.724, 22.198], [0.35, 7.184, 16.276], [9.644, 3.144, 16.786], [0.272, 4.974, 21.912], [3.475, 0.1, 14.969], [5.698, 3.608, 19.276], [10.008, 1.075, 19.014], [4.526, 8.408, 18.075], [10.178, 5.433, 12.302], [0.592, 8.355, 15.611], [9.066, 5.712, 17.768], [5.55, 9.076, 15.632], [9.442, 5.27, 15.493], [8.243, 2.978, 16.818], [0.664, 1.61, 15.089], [7.631, 2.109, 17.667], [3.654, 1.331, 12.221], [5.019, 10.459, 13.509], [3.713, 5.672, 17.634], [3.472, 5.966, 16.227], [8.06, 8.207, 15.462], [6.426, 1.767, 14.108], [9.168, 2.287, 14.254], [5.563, 3.994, 14.917]]}, "structure_after_r2SCAN": {"cell_angstrom": [10.5, 10.5, 29.0], "elements": "O O O O O Si Si Si Si O Si Si O O O O O O O O Si Si O O Si Si O O O O Si O O Si Si O O Si O O Si Si Si Si O Si O O O O O O Si Si O O O Si O O O O O Si O O O O O Si O O Hf O Hf Hf Hf Hf O O O O O O O O O O O Hf O O O O O O O O O O O O O O Hf Hf Hf O O O O O Hf Hf Hf O O O O O Hf Hf Hf Hf Hf Hf O Hf O Hf Hf O O O O O Hf Hf O O Hf O O O O B O O O B O O La B La O O La O B O O O La", "tags": "01101001111001001110010101100011110000111111101110000111000000000011100122111121112121122122212112121221121221212121121212212222112211112122211211111111111111111111", "positions_angstrom": [[1.5, 6.109, 8.604], [7.907, 1.658, 11.964], [1.571, 10.27, 11.649], [9.453, 1.032, 5.277], [9.563, 8.239, 14.081], [4.208, 8.184, 6.282], [9.647, 2.476, 6.072], [8.324, 9.131, 14.708], [2.2, 8.983, 10.873], [3.734, 9.524, 10.536], [7.387, 4.069, 9.549], [3.072, 6.487, 8.471], [7.533, 4.379, 7.973], [7.855, 6.453, 11.716], [8.498, 3.562, 5.659], [2.8, 2.696, 7.596], [2.189, 1.556, 9.864], [1.176, 2.37, 12.27], [5.09, 6.629, 12.062], [9.347, 2.106, 7.635], [7.524, 4.675, 6.387], [9.223, 5.747, 11.158], [7.769, 8.031, 7.716], [2.843, 5.132, 12.082], [6.704, 9.218, 7.746], [0.389, 7.23, 8.939], [6.264, 7.685, 17.451], [3.265, 4.152, 5.512], [8.193, 6.123, 6.002], [9.105, 8.671, 5.476], [2.175, 1.332, 11.488], [6.549, 4.694, 13.105], [8.829, 0.568, 9.803], [7.485, 1.225, 10.511], [9.963, 10.041, 5.788], [0.976, 9.902, 5.269], [5.645, 8.907, 6.561], [2.952, 1.328, 8.461], [6.14, 0.305, 10.745], [8.964, 10.038, 15.884], [5.888, 7.615, 15.843], [3.531, 6.473, 11.543], [7.486, 1.24, 13.471], [6.419, 5.67, 11.831], [9.905, 6.79, 10.126], [2.338, 2.895, 6.04], [7.576, 10.087, 13.602], [3.678, 6.597, 9.942], [6.244, 4.883, 10.389], [3.351, 7.867, 7.635], [0.69, 3.065, 5.907], [9.98, 10.101, 7.411], [4.397, 5.188, 6.15], [5.0, 10.174, 9.775], [5.812, 8.991, 9.065], [2.657, 4.478, 14.777], [5.934, 4.643, 5.947], [2.359, 10.478, 5.884], [3.961, 5.355, 7.718], [3.424, 9.337, 5.462], [2.252, 0.192, 7.516], [2.692, 1.472, 5.29], [4.458, 0.77, 8.724], [8.807, 7.499, 6.609], [10.143, 7.243, 7.472], [4.354, 6.725, 5.535], [1.264, 8.485, 9.625], [8.792, 4.433, 10.286], [7.064, 2.495, 9.617], [9.003, 0.622, 8.192], [7.481, 0.161, 7.762], [2.59, 7.79, 11.933], [3.305, 4.439, 22.914], [4.455, 2.688, 23.338], [7.369, 7.899, 19.176], [-0.398, 2.514, 18.144], [1.267, 4.211, 13.053], [-0.496, 6.371, 18.053], [9.705, 2.698, 23.342], [9.027, 8.293, 18.142], [6.081, 6.263, 19.587], [0.277, 3.573, 14.636], [2.013, 2.696, 23.289], [0.547, 1.196, 16.953], [4.776, 4.439, 21.524], [8.511, 2.916, 19.366], [8.645, 6.222, 19.632], [4.775, 7.941, 21.522], [9.702, 9.697, 23.337], [2.727, 8.705, 16.044], [7.26, 9.695, 23.288], [7.302, 7.945, 21.33], [4.776, 0.942, 21.519], [0.664, 8.866, 15.652], [2.01, 9.692, 23.285], [6.602, 9.721, 19.594], [0.913, 9.786, 19.632], [2.054, 0.948, 21.33], [3.638, 2.662, 18.885], [2.053, 7.946, 21.325], [3.605, 9.722, 19.798], [4.452, 9.691, 23.335], [4.45, 6.189, 23.337], [2.444, 6.761, 15.426], [4.717, 6.144, 17.92], [0.641, 9.698, 21.812], [2.531, 0.688, 19.258], [7.304, 4.444, 21.333], [9.701, 6.194, 23.338], [0.401, 4.423, 17.822], [7.258, 6.198, 23.288], [1.016, 7.816, 17.869], [5.894, 2.692, 21.812], [7.419, 1.021, 19.174], [0.644, 2.698, 21.814], [3.376, 6.084, 19.46], [6.69, 3.338, 15.79], [7.305, 0.947, 21.331], [2.262, -0.47, 17.571], [7.262, 2.695, 23.289], [2.05, 4.53, 19.074], [3.303, 7.94, 22.911], [8.553, 7.944, 22.916], [7.461, 4.628, 19.153], [5.89, 6.191, 21.813], [8.556, 4.444, 22.917], [2.009, 6.196, 23.281], [3.308, 0.941, 22.913], [0.848, 6.097, 19.684], [-0.018, 9.704, 17.634], [5.892, 9.693, 21.812], [-0.475, 7.946, 21.526], [1.092, 2.62, 19.603], [5.914, 2.512, 19.7], [5.34, 6.074, 15.808], [5.439, 4.17, 18.216], [8.557, 0.947, 22.917], [2.46, 8.07, 19.26], [-0.474, 0.95, 21.526], [2.054, 4.441, 21.328], [0.639, 6.195, 21.809], [-0.456, 6.695, 15.861], [8.74, 2.696, 16.658], [-0.476, 4.445, 21.524], [2.725, -0.25, 14.664], [4.94, 3.077, 18.883], [9.252, 0.56, 18.649], [3.718, 7.864, 17.671], [10.212, 5.263, 12.35], [-0.18, 7.854, 15.201], [8.266, 5.242, 17.409], [4.754, 8.642, 15.303], [8.716, 4.582, 15.096], [7.374, 2.452, 16.577], [0.24, 1.107, 14.699], [6.767, 1.505, 17.339], [3.6, 1.466, 12.174], [4.502, 10.227, 13.389], [2.993, 5.084, 17.097], [2.658, 5.475, 15.773], [7.244, 7.942, 15.036], [5.947, 1.592, 13.808], [8.647, 1.962, 14.27], [4.96, 3.808, 14.479]]}, "run_times": ["melt and quench of 2 cells with the learned potential PET-MAD, 64 runs (164 atoms): 2,577 to 6,967 s each on 4 vCPUs (AMD EPYC, Intel Xeon).", "r²SCAN relaxation, 128 runs (164 atoms): 108 to 1,309 s each on 16 vCPUs (AMD EPYC, Intel Xeon).", "HSE06 single point, 4 runs (164 atoms): 462 to 639 s each on 16 vCPUs (AMD EPYC)."]}